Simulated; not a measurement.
{"formula": "MnCr2O4", "space_group": "Fd-3m", "property": "lattice thermal conductivity", "of": {"temperature_K": 600}, "method": {"name": "the phonons' Boltzmann equation with three-phonon, four-phonon and isotope scattering but none by spins, and wave-like tunnelling between branches, on forces from r²SCAN+U", "program": "The DFT code, phono3py 4.13 and FourPhonon 1.3, with our own scripts for the force constants", "known_error": "In our test of r²SCAN near 300 K on 44 crystals that are bonded in three dimensions, it lay typically 13% above single crystals' measured values and 50% above polycrystals', and one in ten was off by a factor of 2. None of those was a metal or a magnet, or held hydrogen."}, "notes": ["The crystal is taken as perfectly ordered, and any mixing of its elements on one kind of site, as in a solid solution, would usually lower the conductivity, and greatly if their masses differ widely.", "The conductivity is a mean over directions, for the perfect lattice as it is at 0 K, whether or not that survives to this temperature.", "The force constants were fitted to the forces in 44 randomly displaced supercells, with Born charges found by perturbation theory with PBEsol+U, on the crystal as relaxed in that, with a U of 2.8 eV on Cr and 3.9 eV on Mn.", "The forces are those of the ferrimagnetic state that was calculated, at 0 K. Heat that the spins carry is left out, and so is their scattering of phonons. That scattering would lower the lattice's part, above all where the spins are disordered. In our test at 300 K, MnF₂, MnO and MnTe, and NiO and Fe₂O₃ with a U, came out at 0.7 to 1.4 times their measured conductivities, but Cr₂O₃ at 3.4 times.", "The strongest bonds set the cubic forces' share, which says little of a loosely held atom.", "The carriers' medians are weighted by the heat that each mode carries, and that of the free path needn't be the product of the other two. These medians follow whichever modes still carry the heat, so more scattering can raise them.", "Branches are counted from the lowest at each wavevector.", "The phonons' mesh has 729 wavevectors, and a listed mode's share of the heat is that of all its equivalent wavevectors together. The modes nearest Γ also stand for the longer waves that the mesh misses, so their shares, and those of the lowest frequencies, depend on the mesh.", "Tunnelling between branches is in the conductivity, and is left out of the shares of the heat and of the medians.", "The grains' walls are taken to scatter every phonon.", "The heat capacity and the diffusivity too are the vibrations' alone.", "Wavevectors q are in the reciprocal axes of the conventional cell.", "The remaining notes are on the crystal's structure and ground state.", "In our tests on oxides, the gap in r²SCAN with a U missed measured ones by 0.5 eV on average, and was about as often too wide as too narrow.", "r²SCAN+U can choose the wrong magnetic order, or give one to a crystal that really has none."], "caution": "The crystal's structure or ground state is in some doubt; see the notes after the results.", "values": {"conductivity_W_per_m_K": 16, "isotopically_pure_conductivity_W_per_m_K": 16, "conductivity_in_100_nm_grains_W_per_m_K": 9.5, "frequency_below_which_heat_is_carried_in_100_nm_grains_cm-1": {"50%": 111, "90%": 294}, "percent_of_heat_by_the_lowest_three_branches_in_100_nm_grains": 63, "lattice_thermal_diffusivity_mm2_per_s": 4.4, "isochoric_heat_capacity_MJ_per_m3_K": 3.53, "heat_carriers": {"median_free_path_nm": 64, "median_speed_km_per_s": 3.8, "median_lifetime_ps": 12, "percent_of_heat_capacity_that_carries_half_the_heat": 0.83}, "frequency_below_which_heat_is_carried_cm-1": {"50%": 86, "90%": 261}, "percent_of_heat_by_frequency_cm-1": {"0 to 50": 13, "50 to 100": 45, "100 to 150": 20, "150 to 200": 4, "200 to 250": 7, "250 to 300": 7, "300 to 350": 2, "over 350": 3}, "percent_of_heat_by_branch": {"1": 23, "2": 31, "3": 23, "4": 1, "5": 1, "6": 1, "7 to 42": 20}, "modes_that_carry_the_most_heat": [{"branch": 3, "at": "q = (1/9, 1/9, 1/9)", "equivalent_wavevectors": 8, "frequency_cm-1": 60, "speed_km_per_s": 7.8, "lifetime_ps": 43, "percent_of_heat": 9.3}, {"branch": 2, "at": "q = (1/3, 1/9, 1/9)", "equivalent_wavevectors": 24, "frequency_cm-1": 58, "speed_km_per_s": 3.9, "lifetime_ps": 38, "percent_of_heat": 4.3}, {"branch": 2, "at": "q = (2/9, 2/9, 0)", "equivalent_wavevectors": 12, "frequency_cm-1": 53, "speed_km_per_s": 4.2, "lifetime_ps": 56, "percent_of_heat": 4.2}, {"branch": 3, "at": "q = (1/3, 1/9, 1/9)", "equivalent_wavevectors": 24, "frequency_cm-1": 107, "speed_km_per_s": 6.9, "lifetime_ps": 10.0, "percent_of_heat": 3.7}, {"branch": 1, "at": "q = (1/3, 1/9, 1/9)", "equivalent_wavevectors": 24, "frequency_cm-1": 55, "speed_km_per_s": 4.1, "lifetime_ps": 26, "percent_of_heat": 3.4}, {"branch": 3, "at": "q = (2/9, 0, 0)", "equivalent_wavevectors": 6, "frequency_cm-1": 63, "speed_km_per_s": 7.1, "lifetime_ps": 25, "percent_of_heat": 3.2}, {"branch": 2, "at": "q = (1/9, 1/9, 1/9)", "equivalent_wavevectors": 8, "frequency_cm-1": 27, "speed_km_per_s": 3.5, "lifetime_ps": 70, "percent_of_heat": 3.1}, {"branch": 1, "at": "q = (1/9, 1/9, 1/9)", "equivalent_wavevectors": 8, "frequency_cm-1": 27, "speed_km_per_s": 3.5, "lifetime_ps": 70, "percent_of_heat": 3.1}], "heat_capacity_weighted_anharmonic_linewidth_percent_of_frequency": 1.2, "cubic_forces_at_classical_thermal_displacements_percent_of_harmonic": 21, "four_phonon_percent_of_heat_carrying_phonons_scattering": 7, "tunnelling_percent_of_conductivity": 4}, "structure": {"origin_choice": 2, "cell": {"a": 8.45}, "sites": [["Mn", "8a", 0.125, 0.125, 0.125], ["Cr", "16d", 0.5, 0.5, 0.5], ["O", "32e", 0.2641, 0.2641, 0.2641]], "relaxed_in": "r²SCAN+U (U = 1.7 eV on Mn and 1 eV on Cr)", "starting_structure": "a measured one from the Crystallography Open Database"}, "ground_state": {"method": "r²SCAN+U", "program": "dft", "energy_above_hull_meV_per_atom": 0, "magnetic_order": "ferrimagnetic"}, "notes_on_the_results": {"notes": ["The conductivity would be 8% higher without four-phonon scattering, and unchanged in the relaxation-time approximation.", "Our own correction for the longest sound waves, which phono3py's mesh samples poorly, gives 12% of the conductivity.", "Tunnelling isn't calculated again for the mean values without four-phonon scattering, with one isotope of each element and in grains, but is held at 0.59 W/(m K).", "By the fitted force constants, the lowest optical mode at Γ is 193 cm⁻¹, with 93% of its kinetic energy on Mn; and the lowest mode of the waves that double the cell, at L, is 98 cm⁻¹, moving the atoms mostly across the wavevector, with 49% of its kinetic energy on Cr, 29% on O and 22% on Mn.", "A separate calculation of its harmonic spectrum, by frozen waves, found no imaginary mode at its own wavevectors.", "The remaining notes are on the crystal's structure and ground state.", "The lowest calculated mixture of competing phases rests on the fitted energy of Cr, with which that metal's compounds are usually off by 0.1 eV for each of its atoms, and seldom by over 0.3. Alloys and other metal-rich compounds of Cr are left out in r²SCAN+U, and one of them might lower the mixture."]}, "run_times": {"this_property": ["Drawing of randomly displaced supercells: 1 s on 4 vCPUs (AMD EPYC).", "r²SCAN+U single point, 48 runs (spin-polarised): from 11 s (42 atoms, 2×2×2 k-mesh) to 35 s (70 atoms, 9 k-points) on 16 vCPUs (AMD EPYC), summing to 15 min.", "PBEsol+U single point, 2 runs (14 atoms, spin-polarised): 4 s (4×4×4 k-mesh) and 12 s (7×7×7 k-mesh) on 4 vCPUs (AMD EPYC).", "PBEsol+U relaxation (14 atoms, 4×4×4 k-mesh, spin-polarised, 5 steps): 10 s on 4 vCPUs (AMD EPYC).", "PBEsol+U single point with band energies, 3 runs (14 atoms, 7×7×7 k-mesh, spin-polarised): from 16 s (bands at 18 k-points) to 20 s (bands at 27 k-points) on 4 vCPUs (AMD EPYC), summing to 53 s.", "PBEsol+U DFPT permittivity and Born charges with their ground state (14 atoms, 5×5×5 k-mesh, spin-polarised): 35 s on 16 vCPUs (AMD EPYC).", "phono3py and FourPhonon, phonon Boltzmann transport with three-phonon scattering and randomly sampled four-phonon processes, after a fit of force constants to given forces (14 atoms, 729 three-phonon q-points): 86 s on 16 vCPUs (AMD EPYC).", "Together these used 4.5 vCPU-hours."]}}